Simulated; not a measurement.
{"formula": "In2TeO6", "space_group": "P321", "property": "point defect", "of": {"defect": "In on Te's site", "site": ["Te", "1a", 0, 0, 0]}, "method": {"name": "r²SCAN supercell at one k-point, searched from several starting structures in PBEsol, relaxed in VASP, given its energies by single points in our DFT code, corrected for its size, and set against HSE06's band edges", "program": "VASP 6.6.1 for the supercells' structures, with our DFT code for their energies, our DFT code for the band edges and the permittivity, and pydefect 0.10.1 for the correction", "known_error": "This sort of defect wasn't checked systematically, but donors' levels deeper than 0.1 eV were 0.4 eV from measured ones on average, and anion vacancies' 0.6 eV; formation energies were 0.5 eV off for Schottky and Frenkel pairs, nearly all in halides, and a like calculation of neutral oxygen vacancies was 0.8 eV off. All those tests but the oxygen vacancies' had VASP's energies for the supercells, and not our DFT code's. The cells weren't relaxed again in our DFT code, which would usually change the energies only slightly."}, "notes": ["O₂ is taken as no richer than at 1000 K and 1 bar, and all else is at 0 K.", "The remaining notes are on the crystal's structure and ground state.", "The gap of an oxide of Zn, Cd, In or tetravalent Sn in r²SCAN is often half the real one."], "values": {"host_band_gap_eV": 3.09, "stable_charges": null, "transition_levels": [{"charges": "+2/0", "above_valence_band_eV": null, "below_conduction_band_eV": null}, {"charges": "0/-1", "above_valence_band_eV": null, "below_conduction_band_eV": null}, {"charges": "-1/-2", "above_valence_band_eV": null, "below_conduction_band_eV": null}, {"charges": "-2/-3", "above_valence_band_eV": null, "below_conduction_band_eV": null}], "formation_energy_with_fermi_level_at_valence_band_top_eV": {"+2": null, "0": null, "-1": null, "-2": null, "-3": 12.34}, "formation_energy_with_fermi_level_in_mid_gap_eV": null, "growth_for_these_energies": {"favours_the_defect": "most", "chemical_potentials_from_elements_at_0_K_eV": {"In": -2.98, "Te": -1.68}, "in_equilibrium_with": ["O₂ gas at 1000 K and 1 bar", "solid In₂O₃ from the Materials Project"]}, "opposite_growth": {"chemical_potentials_from_elements_at_0_K_eV": {"In": -3.17, "Te": -0.81}, "in_equilibrium_with": ["solid TeO₂ from the Materials Project"], "adds_to_formation_energy_eV": 1.06}, "unpaired_electrons": {"+2": 3, "0": 3, "-1": 2, "-2": 1, "-3": 0}}, "structure": {"cell": {"a": 8.923, "c": 4.845}, "sites": [["In", "3e", 0.3698, 0, 0], ["In", "3f", 0.7065, 0, 0.5], ["Te", "1a", 0, 0, 0], ["Te", "2d", "1/3", "2/3", 0.4913], ["O", "6g", 0.0864, 0.2059, 0.2194], ["O", "6g", 0.1285, 0.5887, 0.2677], ["O", "6g", 0.2206, 0.46, 0.7148]], "relaxed_in": "r²SCAN", "starting_structure": "a calculated one from the Materials Project"}, "ground_state": {"method": "r²SCAN", "program": "our DFT code", "energy_above_hull_meV_per_atom": 0, "magnetic_order": "none"}, "notes_on_the_results": {"notes": ["Charges from +3 to −3 were calculated, in a supercell of 81 atoms whose images lie 10.2 Å apart. There, at one mean-value k-point, away from Γ, VASP relaxed 24 defect structures with PBEsol, and then, with r²SCAN, the best at each charge that the defect held. A relaxation stops, often at its first step in the second functional, once it is predicted to gain under 4 meV more in the first or 8 meV in the second, and that gain is counted. One that runs out of steps may have up to 50 meV left. The size correction (after Kumagai and Oba) uses a static permittivity of 11.3 to 11.7 by axis. Of two sites it is on the one that is lowest at a charge of −3, by 0.27 eV in PBEsol. Its other charges were started only there, and on another site its levels may differ.", "Aligned by the mean electrostatic potential, HSE06's valence-band top lies 0.82 eV below r²SCAN's, and its conduction-band bottom 0.24 eV above r²SCAN's, whose gap is 2.03 eV with the supercell's settings. These values leave out spin–orbit coupling, which hardly changes the ground state's gap. Unless it is said below, a deep level stays put while those edges move, so its depth changes by that edge's shift.", "The formation energies and levels are from single points in our DFT code with r²SCAN, at the same k-point, on the structures that VASP relaxed: the perfect cell's and the defect's at charges of +3, +2, +1, 0, −1, −2 and −3, and also as the trapped hole distorts it. The elements' energies are our DFT code's too, as the chemical potentials are. The structures, the spins, the orbitals that decide which states count and the relaxation that follows a capture are VASP's. So are r²SCAN's own gap and band edges above, and the energy by which the perfect crystal traps a carrier, which therefore compares only roughly with the energies here.", "At a charge of −3, it has 6 O at 2.12 Å, where Te had 6 O at 1.92 Å. At a charge of −2, with one unpaired electron and 84% of the atoms' spin on six O, it has 6 O at 2.10 Å, where Te had 6 O at 1.92 Å. At a charge of −1, with two unpaired electrons and 83% of the atoms' spin on six O, it has 6 O at 2.07 Å, where Te had 6 O at 1.92 Å. At a charge of 0, with three unpaired electrons and 80% of the atoms' spin on six O, it has 6 O at 2.09 Å, where Te had 6 O at 1.92 Å. At a charge of +2, with three unpaired electrons and 72% of the atoms' spin on five O, it has 6 O at 2.00 to 2.28 Å, where Te had 6 O at 1.92 Å, and lies 0.5 Å off the site, and two O have formed a bond of 1.39 Å.", "The following capture's numbers are only for information, and aren't settled, since the energy of one of its two charges isn't. At a charge of 0 the defect can capture an electron from the conduction-band bottom, which frees 1.91 eV. The atoms then move, by 1.9 amu^½ Å in mass-weighted distance, and give 0.47 eV to phonons, so the emission peaks at 1.45 eV. Of that relaxation, 0.28 eV is the correction for the cell's size, mostly for the ions' polarisation beyond it. The motion and its forces are only those within the cell. By the forces that set off that motion, the phonons' mean energy is 48 meV. That makes the band 0.35 eV wide at half its height in the cold, and 0.41 eV at 300 K. The classical barrier to capture and the Huang–Rhys factor are too sensitive to the small forces that were left on the initial structure to be given. Any error in HSE06's gap passes into these energies. Stiff modes rule the phonons' mean energy, so a Huang–Rhys factor made from it would be a lower bound. In our tests in GaN, this method's emission peaks were 0.15 to 0.9 eV too low.", "This method gives each carrier all of its band edge's move from r²SCAN to HSE06, or none of it, though a carrier may really take a part. Carriers that several atoms near the defect share are given none, which may leave the calculated state too low at a charge of +3, +2, +1, 0, −1 and −2. Carriers in a wide orbital are given all of it, which raises the calculated state by 1.6 eV at a charge of +3, and may be too much. So the energy at a charge of +3, +2, +1, 0, −1 or −2 turns on that, and isn't settled. That leaves the list of stable charges, the formation energy in mid-gap and the levels (+2/0), (0/−1), (−1/−2) and (−2/−3) unsettled.", "These numbers aren't settled, and are only for information. The charges that came out stable are +2, 0, −1, −2 and −3. With the Fermi level at the valence-band top, the formation energy came out at 7.73 eV at a charge of +3, 5.86 eV at +2, 6.44 eV at +1, 6.82 eV at 0, 7.99 eV at −1 and 9.95 eV at −2. Counted from the valence-band top, the runs put the level (+2/0) at 0.48 eV, the level (0/−1) at 1.17 eV, the level (−1/−2) at 1.96 eV and the level (−2/−3) at 2.39 eV. In mid-gap the formation energy came out at 6.45 eV.", "The size correction reaches 1.7 eV, so the energy at a charge of −3 is less sure. By this method, the last hole at a charge of +2 is bound hardly more deeply, if at all, than one that traps itself in the perfect crystal, which gains 0.70 eV with its self-interaction avoided. So it may belong or pass to the host, and that charge may not be stable. Each charge's spin was chosen at a k-point that splits degenerate levels, and in PBEsol unless another came close there, so a higher one may be the true one. Only the nearest neighbours are listed, so longer bonds may be left out. HSE06 often makes so wide a gap too narrow, by a few tenths of an eV or, in the widest, by over 2 eV, so levels may lie further from one edge or both than is given, and one just inside the true gap may be missed. The edges' error also passes into the formation energies of charged states, and of those with a shallow or localised carrier.", "The remaining notes are on the crystal's structure and ground state.", "An estimate puts this formula's other structure higher. It rests on a stored DFT result in our DFT code's r²SCAN+rVV10, shifted by a fit to the scale of our DFT code's r²SCAN. Only the shift depends on a structure that a learned potential relaxed."]}, "run_times": {"this_property": ["Our DFT code, r²SCAN single point, 10 runs: from 20 s (27 atoms, 36 k-points) to 3.2 min (81 atoms, 1 k-point, spin-polarised, charged cell) on 4 vCPUs (Intel Xeon), summing to 15 min.", "Our DFT code, HSE06 single point with band energies (27 atoms, 36 k-points, bands at 1 k-point): 66 s on 16 vCPUs (AMD EPYC).", "Our DFT code, r²SCAN single point with band energies (27 atoms, 72 k-points, bands at 4 k-points): 27 s on 4 vCPUs (Intel Xeon 6975P-C).", "Our DFT code, r²SCAN DFPT Γ-point phonons, permittivity and Born charges with their ground state (27 atoms, 45 k-points, further k-points of its own for the field's response): 2.2 min on 16 vCPUs (AMD EPYC).", "pydefect, finite-size charge corrections, 36 runs: 2 to 4 s each on 4 vCPUs, summing to 88 s.", "Our DFT code, r²SCAN single point with band energies (27 atoms, 72 k-points, bands at 13 k-points): 35 s on 4 vCPUs (Intel Xeon).", "Its runs, timed or not, include those on the perfect crystal, and any on an element, but not those behind its hull of competing phases."]}}